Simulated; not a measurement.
{"formula": "MgMn2Au4Al", "space_group": "P4/mmm", "property": "magnetic ground state among collinear orders", "method": {"name": "r²SCAN", "program": "dft", "known_error": "On metals of V to Ni other than oxides and halides in our tests, it told rightly whether a magnet has a net moment or is an antiferromagnet in 82 of 96, made strong magnets' net moments 14% too large on average, and gave moments to 13 of 22 that have no magnetic order. Its competing phases and elements may have used any of our builds. Put on one zero, their energies agreed within 0.13 meV per atom in nine of ten, but about one magnetic run in fifty ended in another state."}, "notes": ["The moments are spins alone, and a site's is that within a sphere whose radius is about 0.4 of its atom's shortest bond.", "A label such as Mn1 counts that element's sites, in the structure's order.", "The values with spin–orbit coupling rest on a further run, with no atom moved and the spins started along c. All the others leave it out.", "Plain r²SCAN's moments in the antiferromagnetic metals that we tested were about right where the measured ones are large, but 1 to 2 μB too high where those are about 2 μB or less. Plain r²SCAN also gives moments, small or large, to many metals that have no magnetic order."], "caution": "Some of these results are doubtful; see the notes after them.", "values": {"magnetic_order": "antiferromagnetic", "kind_of_order_is_decided_in_this_method": false, "net_moment_μB_per_formula_unit": 0.0, "site_moments_μB": {"Mn1": [4.15, -4.15], "Mn2": [4.19, -4.19], "Au": [0.03, -0.03]}, "with_spin_orbit": {"sizes_of_spin_moments_μB": {"Mn": 4.17}}, "without_it_on_the_same_k_points": {"sizes_of_spin_moments_μB": {"Mn": 4.17}}, "list_of_orders": [{"order": "parallel spins", "energy_meV_per_magnetic_atom": 0}, {"order": "the ground state's order (spins opposed in none of the Mn1–Mn1 pairs at 4.51 Å, none of the Mn2–Mn2 pairs at 4.51 Å and half of the Mn1–Mn2 pairs at 4.55 Å)", "energy_meV_per_magnetic_atom": 4.8}, {"order": "spins opposed in 1/4 of the Mn1–Mn1 pairs at 4.51 Å, 1/4 of the Mn2–Mn2 pairs at 4.51 Å and 1/4 of the Mn1–Mn2 pairs at 4.55 Å", "energy_meV_per_magnetic_atom": 9.3}, {"order": "spins opposed in all of the Mn1–Mn1 pairs at 4.51 Å, all of the Mn2–Mn2 pairs at 4.51 Å and half of the Mn1–Mn2 pairs at 4.55 Å", "energy_meV_per_magnetic_atom": 24}]}, "structure": {"cell": {"a": 4.527, "c": 6.455}, "sites": [["Mg", "1a", 0, 0, 0], ["Mn", "1b", 0, 0, 0.5], ["Mn", "1c", 0.5, 0.5, 0], ["Au", "4i", 0, 0.5, 0.2579], ["Al", "1d", 0.5, 0.5, 0.5]], "relaxed_in": "r²SCAN", "starting_structure": "a calculated one from the Open Quantum Materials Database"}, "ground_state": {"method": "r²SCAN", "program": "dft", "energy_above_hull_meV_per_atom": 23}, "notes_on_the_results": {"notes": ["By their coarse meshes of k-points, the list's energies can be several meV off.", "The magnetic order is undecided, since the lowest states are too close to rank with confidence. One of them has a net moment of 8.5 μB per formula unit, and the values are for another. Spins are parallel out to 4.53 Å, and opposed in half of the Mn1–Mn2 pairs at 4.55 Å and in none of the Mn1–Mn1 pairs at 6.40 Å. The spins form (001) layers 3.2 Å apart, two up and two down.", "This is the lowest state found from ten collinear starts. The list's distances and energies, per Mn, are from rougher runs with fewer k-points, on the structure relaxed from parallel spins. With the two compared states relaxed and with the full k-points, this state lies 1.7 meV per Mn below parallel spins. The list leaves out further states, from +14.4 up.", "By our own fit to the orders' energies, the couplings compete. So a non-collinear order, which this search leaves out, may be lower.", "In its magnetic order, a distortion shifts atoms by up to 0.01 Å, which is averaged out in the structure that is given."]}}